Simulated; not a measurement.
{"formula": "Sr2LaZn2", "space_group": "P4/mbm", "property": "plasma frequency and Fermi velocity", "method": {"name": "r²SCAN", "program": "The DFT code and BoltzTraP2 26.3.1", "known_error": "In our tests on 28 metals, its plasma frequencies missed the measured ones by 13% in the median and were mostly too high, most of all in the magnets Fe and FeSn, at 1.7 and 2.6 times the measured."}, "notes": ["BoltzTraP2 interpolated the bands from 180 irreducible k-points. The sums over the Fermi surface are at 300 K, without spin–orbit coupling. The plasma frequency is Drude's, unscreened. All electrons are taken to have one mean free path λ, which isn't calculated. Correlations that make electrons heavier are left out."], "structure": {"cell": {"a": 7.827, "c": 5.311}, "sites": [["Sr", "4g", 0.1729, 0.6729, 0], ["La", "2b", 0, 0, 0.5], ["Zn", "4h", 0.3865, 0.8865, 0.5]], "relaxed_in": "r²SCAN", "starting_structure": "a calculated one from the Alexandria database"}, "values": {"plasma_frequency_eV": 2.92, "rms_fermi_velocity_1e5_m_per_s": 3.87, "resistivity_times_mean_free_path_1e-16_ohm_m2": 24.0, "lowest_plasma_frequency_eV": 2.54, "highest_plasma_frequency_eV": 3.1, "resistivity_times_mean_free_path_along_best_axis_1e-16_ohm_m2": 23.3, "resistivity_times_mean_free_path_along_worst_axis_1e-16_ohm_m2": 25.7}, "ground_state": {"method": "r²SCAN", "program": "dft", "energy_above_hull_meV_per_atom": 100, "magnetic_order": "none"}, "notes_on_the_results": {"notes": ["The plasma frequency is 3.10 eV in the ab plane and 2.54 along c, with a root mean square of 2.92. On their own k-mesh, these sums have 0.71 states per eV and atom at the Fermi level.", "The resistivity times λ is 23.3 × 10⁻¹⁶ Ω m² in the ab plane and 25.7 along c, with a harmonic mean of 24.0."]}, "run_times": {"this_property": ["r²SCAN single point with band energies (10 atoms, 144 k-points, bands at 36 k-points): 20 s on 4 vCPUs (Intel Xeon).", "r²SCAN single point with band energies, 4 runs (10 atoms, 144 k-points): from 11 s (bands at 80 k-points) to 39 s (bands at 320 k-points) on 16 vCPUs, summing to 94 s.", "BoltzTraP2, band interpolation and Boltzmann transport, 3 runs (10 atoms): from 3 s (9 bands, 36 irreducible k-points) to 3 s (9 bands, 180 irreducible k-points) on 4 vCPUs (Intel Xeon), summing to 9 s.", "Together these used 27 vCPU-minutes."]}}